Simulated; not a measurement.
{"formula": "Na3MnCr3O8", "space_group": "R-3m", "property": "orbital make-up of the electronic states", "method": {"name": "r²SCAN+U (U = 1.7 eV on Mn and 1 eV on Cr), with Löwdin's projections of the states", "program": "our DFT code", "known_error": "In our tests on eleven compounds of Cr to Ni, VASP's U, which acts on other orbitals than our DFT code's, gave the d states 1 to 9 points more of the valence edge, in one made the lowest empty state another band's, and moved the d states' centre up by up to 0.4 eV and the anion's p down by up to 0.6 in the five where those were compared, while another choice of orbitals often changes a share by 10 to 60% of itself."}, "notes": ["Our DFT code projects the states on free atoms' orbitals, made orthogonal by Löwdin's method, and our own script averages over energy, so counts and shares are approximate.", "A shell's centre is the mean energy of the middle 80% of its filled states, over all its element's atoms, and its marks are the means around their 10% and 90% points. Its count includes its share of the bonds, so a formally empty shell has one too.", "What a shell has below the lowest energy that is counted, as in the 2s bands of N, O and F, is left out, so its count can be short.", "Energies are from the valence-band top, and states are counted down to −12 eV. A shell may have gaps between its marks, so its centre is a mean and needn't be a level. Weight in a distant band can pull a mark far out, and the centre too.", "The U lowers the filled states of the shell that it acts on and raises the empty ones, so these figures depend on its size.", "The shares of the highest filled and the lowest empty state are means over any states that are degenerate with them. Those within 0.3 eV can differ, since a flatter band nearby can outweigh that state.", "The rest of the states lies in shells that aren't named, such as most elements' outer s, or in no orbital, as between the atoms. Most metals' empty p shells aren't projected on, so their neighbours' counts and shares take in part of that weight.", "The remaining notes are on the crystal's structure and ground state.", "A non-collinear magnetic order, of which none was calculated, may be lower.", "In our tests on oxides, the gap in r²SCAN with a U missed measured ones by 0.5 eV on average, and was about as often too wide as too narrow.", "r²SCAN+U can choose the wrong magnetic order, or give one to a crystal that really has none."], "caution": "The crystal's structure or ground state is in some doubt; see the notes after the results.", "structure": {"cell": {"a": 5.874, "c": 16.153}, "sites": [["Na", "9d", 0.5, 0, 0.5], ["Mn", "3a", 0, 0, 0], ["Cr", "9e", 0.5, 0, 0], ["O", "6c", 0, 0, 0.2677], ["O", "18h", 0.1601, 0.8399, 0.063]], "relaxed_in": "r²SCAN+U (U = 1.7 eV on Mn and 1 eV on Cr)", "starting_structure": "a calculated one, made by putting other elements into a structure from the Materials Project or the Crystallography Open Database and relaxing it with the learned potential PET-OMat"}, "values": {"filled_shells": {"Mn 3d": {"electrons_per_atom": 4.8, "centre_eV": -4.46, "lower_mark_eV": -6.4, "upper_mark_eV": -2.0}, "Cr 3d": {"electrons_per_atom": 4.1, "centre_eV": -2.14, "lower_mark_eV": -5.1, "upper_mark_eV": -0.2}, "O 2p": {"electrons_per_atom": 5.1, "centre_eV": -3.38, "lower_mark_eV": -5.3, "upper_mark_eV": -1.4}}, "shares_within_0.3_eV_of_the_valence_band_top_percent": {"Cr 3d": 63, "O 2p": 32, "Mn 3d": 1, "the rest": 4}, "shares_within_0.3_eV_of_the_conduction_band_bottom_percent": {"Mn 3d": 48, "O 2p": 40, "Cr 3d": 4, "the rest": 7}, "shares_of_the_highest_filled_state_percent": {"Cr 3d": 60, "O 2p": 36, "Mn 3d": 1, "the rest": 3}, "shares_of_the_lowest_empty_state_percent": {"Mn 3d": 50, "O 2p": 36, "Cr 3d": 4, "the rest": 10}}, "ground_state": {"method": "r²SCAN+U", "program": "our DFT code", "energy_above_hull_meV_per_atom": 0, "magnetic_order": "antiferromagnetic"}, "notes_on_the_results": {"notes": ["The remaining notes are on the crystal's structure and ground state.", "In its magnetic order, a distortion shifts atoms by up to 0.02 Å, which is averaged out in the structure that is given."]}, "run_times": {"this_property": ["Our DFT code, r²SCAN+U single point with density of states (30 atoms, 60 k-points, 630-point k-mesh for the density of states, spin-polarised): 9.2 min on 16 vCPUs (Intel Xeon)."]}}